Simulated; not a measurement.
{"formula": "Zr3N4", "space_group": "I-43d", "property": "self-trapping of a carrier as a small polaron", "of": {"carrier": "electron"}, "method": {"name": "r²SCAN supercell at one k-point, searched from several distortions in PBEsol, with the carrier's self-interaction avoided by taking its energy from an orbital of the distorted, neutral cell and its forces from a run with a twentieth of it", "program": "VASP 6.6.1, with our DFT code for the permittivities", "known_error": "In 34 cases in oxides and halides, of which only three were free holes, it agreed with measurement on whether a carrier traps itself."}, "notes": ["A starting distortion around a single atom was calculated for Zr, and for no other element.", "The remaining notes are on the crystal's structure and ground state.", "The measured crystal that matches it was made under high pressure, and may be only metastable at normal pressure.", "A real form can lie above another if it is made at high pressure or temperature. DFT can also misrank two forms, as r²SCAN puts rutile above anatase, and hcp Co above bcc."], "caution": "The crystal's structure or ground state is in some doubt; see the notes after the results.", "values": {"trapping_energy_eV": 0.0}, "structure": {"cell": {"a": 6.776}, "sites": [["Zr", "12a", 0.375, 0, 0.25], ["N", "16c", 0.0647, 0.0647, 0.0647]], "relaxed_in": "r²SCAN", "starting_structure": "a measured one from the Crystallography Open Database"}, "ground_state": {"method": "r²SCAN", "program": "our DFT code", "energy_above_hull_meV_per_atom": 61, "magnetic_order": "none"}, "notes_on_the_results": {"notes": ["The supercell has 56 atoms, and its images lie 9.6 Å apart. In that cell, at one mean-value k-point, away from Γ, VASP relaxed two starting distortions with PBEsol, in which none bound the electron, and then the likeliest of them with r²SCAN. In r²SCAN, at that k-point, the undistorted cell's lowest empty orbital is 85% on Zr and 15% on N, counting only what lies within spheres about the atoms, which would miss much of it if it is s-like.", "No self-trapped electron was found. From the likeliest starting structure it spread too far to count as localised in both functionals, even when the forces that it exerts on the atoms were artificially increased. So the trapping energy is given as 0. A large polaron, wider than the cell, isn't ruled out.", "The remaining notes are on the crystal's structure and ground state.", "The crystal lies 61 meV per atom above another structure of this formula, one from the Materials Project in space group Pnma.", "At its size, the gap in r²SCAN is typically 20 to 40% too narrow, by our tests, and can be under half the real one."]}, "run_times": {"this_property": ["Our DFT code, r²SCAN single point (14 atoms, 4×4×4 k-mesh): 8 s on 4 vCPUs (AMD EPYC).", "Our DFT code, r²SCAN DFPT Γ-point phonons, permittivity and Born charges with their ground state (14 atoms, 6×6×6 k-mesh, further k-points of its own for the field's response): 42 s on 16 vCPUs (AMD EPYC)."]}}